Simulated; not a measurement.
{"formula": "CeEu2Si4", "space_group": "Immm", "property": "Mössbauer parameters", "of": {"nucleus": "151Eu"}, "method": {"name": "r²SCAN", "program": "dft", "known_error": "In our tests its isomer shifts missed 26 measured ones by 1.3 mm/s on average, of a range of 14."}, "notes": ["The parameters are for atoms at rest. Velocities are for the γ ray of 21.54 keV. The coupling is eQVzz, for the ground level's tabulated quadrupole moment Q of +903 mb (Stone, IAEA, INDC(NDS)-0833, 2021).", "The isomer shift is against EuF₃, from the density at the nucleus by a straight line that is fitted to the measured shifts of 26 sites. It spreads the shifts of Eu(II) about half as widely again as they are measured. For Eu(III) it has held only in oxides and a fluoride. Beside Cl and Br, r²SCAN left that ion partly divalent, and its shift 4 mm/s too low. We haven't compared this nucleus's calculated couplings with measured ones.", "Spin–orbit coupling is left out, which can move the gradients at and beside Ce and Eu. In our tests it moved some heavy elements' by next to nothing, and Bi's in Bi₂Se₃ by over half.", "The gradients are those of the magnetic state, whose order, uneven filling of the orbitals or slight distortion can give a site a gradient or an asymmetry that the structure's symmetry forbids.", "In a metal, Eu that is really trivalent or of intermediate valence can come out too nearly divalent, with a shift that is several mm/s too low.", "The remaining notes are on the crystal's structure and ground state.", "r²SCAN leaves the 4f electron of trivalent Ce at the Fermi level, which can make an insulator a metal. A partly filled 4f shell has several states in r²SCAN, and a calculation can end in one that is up to 0.1 eV per atom above the lowest. r²SCAN puts Eu's filled 4f levels too high, which narrows the gap of a compound of divalent Eu or closes it, and its volume can be 5% too small.", "r²SCAN can give a metal moments that are too large, or that the real one lacks, and can choose the wrong order."], "structure": {"cell": {"a": 3.928, "b": 4.44, "c": 18.189}, "sites": [["Ce", "2a", 0, 0, 0], ["Eu", "4j", 0.5, 0, 0.185], ["Si", "4i", 0, 0, 0.4355], ["Si", "4j", 0.5, 0, 0.3617]], "relaxed_in": "r²SCAN", "starting_structure": "a guess, made by putting other elements into another crystal's structure, and relaxing or resizing it with learned potentials"}, "values": {"sites": {"Eu": {"isomer_shift_mm_per_s": -7.3, "quadrupole_coupling_mm_per_s": -2.58, "Vzz_1e21_V_per_m2": -2.05, "asymmetry": 0.42, "Vzz_axis": "along a"}}}, "ground_state": {"method": "r²SCAN", "program": "dft", "energy_above_hull_meV_per_atom": 0, "magnetic_order": "ferrimagnetic"}, "notes_on_the_results": {"notes": ["No hyperfine field is given, since in our tests at Eu and Gd its contact part was 3 to 8 times the whole measured field."]}, "run_times": {"this_property": ["r²SCAN single point with electric field gradients, 2 runs (7 atoms, spin-polarised): 2.9 min (2,700 k-points) and 4.3 min (1,296 k-points) on 16 vCPUs (AMD EPYC)."]}}